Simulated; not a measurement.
{"formula": "CaPd6Bi6", "space_group": "Immm", "property": "optical response and colour of a metal", "method": {"name": "r²SCAN", "program": "dft", "known_error": "In our tests on 21 metals, its reflectance near 633 nm missed the measured one by 4 percentage points in the median, but by 19 to 28 in copper, TiN and AuAl₂, and in an earlier test by 38 in VN."}, "notes": ["The spectrum is that of independent particles, without local fields or spin–orbit coupling. The free electrons' damping isn't calculated, but taken as 0.1 eV. The transitions between bands are smeared by 0.1 eV, and their lifetimes, which would smooth peaks and dips, are left out.", "A reflectance is a flat surface's at normal incidence, and the colour is that of its mirror reflection in daylight. They and ε are means over polarisations. The film is free-standing and has that mean ε, and the sunlight is AM1.5G. The sphere is far smaller than the wavelength, and a value for a range is a mean over photon energy.", "The lowest plasmon is taken as the first energy at which ε₁ rises through zero with an ε₂ under 2, or under 5 if that zero is sharp. The strongest peak of energy loss can lie far higher. Over 8 eV ε₁ often grazes zero, so the plasmon can be many eV wide, and another zero could have counted. Its energy hasn't been tested against measurement."], "values": {"unscreened_plasma_energy_of_free_electrons_eV": 4.06, "least_unscreened_plasma_energy_over_polarisations_eV": 3.71, "polarisation_of_plasmon_and_onset": "along b", "lowest_plasmon_eV": 13.98, "interband_onset_eV": null, "reflectance_percent": {"450 nm": 55, "550 nm": 64, "633 nm": 64, "650 nm": 63}, "permittivity_at_633_nm": {"ε1": -9.0, "ε2": 25}, "interband_ε2": {"0.5 eV": 87, "0.75 eV": 46, "1 eV": 39, "1.25 eV": 38, "1.5 eV": 29, "2 eV": 24, "3 eV": 12, "5 eV": 7.5}, "plasmonic_quality_−ε1/ε2_at_633_nm": 0.36, "colour_CIELAB": {"L*": 83, "a*": -1, "b*": 7, "C*": 7}, "sunlight_absorbed_by_an_opaque_piece_percent": 36, "daylight_through_a_10_nm_film_percent": 22, "width_of_hyperbolic_range_eV": 0.0, "absorption_of_a_small_sphere_in_water_um2_per_um3": {"400 to 700 nm": 17, "700 to 1350 nm": 4.5}, "mean_interband_ε2_from_800_to_2500_nm": 43}, "structure": {"cell": {"a": 5.889, "b": 9.443, "c": 10.277}, "sites": [["Ca", "2a", 0, 0, 0], ["Pd", "4h", 0, 0.2492, 0.5], ["Pd", "8k", 0.25, 0.25, 0.25], ["Bi", "4g", 0, 0.3334, 0], ["Bi", "4i", 0, 0, 0.3326], ["Bi", "4j", 0.5, 0, 0.1647]], "relaxed_in": "r²SCAN", "starting_structure": "a calculated one from the Alexandria database"}, "ground_state": {"method": "r²SCAN", "program": "dft", "energy_above_hull_meV_per_atom": 118, "magnetic_order": "none"}, "notes_on_the_results": {"notes": ["The free electrons' plasma energy is 4.06 eV (3.7 along a, 4.5 along b and 4.0 along c). The plasmon is given for light polarised along b, where the crystal conducts best. That polarisation's ε₁ first rises through zero at 1.10 eV, but with an ε₂ of 48 that is too damped to count as a plasmon. The lowest zero that is sharp, or has little loss, is the plasmon at 13.98 eV.", "For light polarised along b, the ε₂ of the transitions between bands is already over 1 at 0.3 eV, the lowest energy that is looked at, so no onset is given. A clear window, in which it stays under 1 just above the plasmon, is looked for only where the plasmon lies under 5 eV.", "At 633 nm, by axis, ε is −4.4 + 22i along a, −16 + 31i along b and −6.7 + 23i along c. Depending on the polarisation, it reflects 59% along a, 71% along b and 62% along c, a contrast of 12 points.", "The absorption of a small sphere of it in water has no strong, clear peak between 0.5 and 5 eV, but rises to 69 μm² per μm³ by 5 eV. The sphere's plasmon needs ε₁ near −3.5 and a small ε₂."]}, "run_times": {"this_property": ["r²SCAN single point with independent-particle optics (13 atoms, 256 k-points, 128-point k-mesh for the optics, 222 bands, k·p interpolation between the k-points): 6.9 min on 4 vCPUs (Intel Xeon)."]}}